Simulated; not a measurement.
{"fragment": "CHCHCCH", "formula": "C4H3", "face": "θ-CuAl₂(001)", "about": "Part of a network of reactions for the thermal atomic layer deposition of CuAl2 on itself. The slab was cut from the crystal at rev-vdW-DF2's lattice (a = 6.044, c = 4.870 Å), and is 7.1 Å thick, with its lowest 55% of atoms held and Al outermost. In rev-vdW-DF2 it had the lowest surface energy of 29 endings of 9 low-index faces that aren't polar, each in its smallest cell, at chemical potentials midway between those of the film's equilibria with its two neighbouring solids. In rev-vdW-DF2's tests of this slab with Cl, CO and an adatom, a finer k-mesh than the energies' moved an energy of adsorption by up to 0.07 eV (5.8%), a wider cell (where the site was the same) by 0.02 eV (1.8%), and more held layers by 0.10 eV (8.0%), where the percentages are of those energies' mean size. The film is taken to be this form of the crystal, though it may grow in another, or be amorphous.", "method": "Plane-wave PAW DFT. rev-vdW-DF2 made the structures and vibrations, from starts that learned potentials proposed, and r²SCAN+rVV10, optB88-vdW and RPBE are single points on those structures. optB88-vdW is close kin to rev-vdW-DF2, so their agreement shows little, and RPBE has no dispersion, so it binds large fragments too weakly. A star marks what is adsorbed. Each fragment is alone in its cell on a clean face, where a film that grows is crowded and rough. Energies are electronic, with no zero-point energy unless they say so. The slab is Al64Cu24, with its lowest 48 atoms held, in a cell of 1.46 nm² by 25 Å, with a dipole correction. Its k-mesh is 3×3 for structures and 3×3 for energies, which are extrapolated from a Gaussian smearing of 0.2 eV. Each energy had a search for lower electronic states. rev-vdW-DF2's also tested for a magnet, and the other methods have spin only where it found one. Free molecules and solids were relaxed in rev-vdW-DF2 too, in cells and meshes of their own, and each method has one cutoff for them and the slab. Atoms count as bonded within 1.22 times the sum of their covalent radii plus 0.1 Å, and hollows of different stacking aren't told apart. Wavenumbers are with the slab held still, so by the reduced mass the stretch of a bond to one of its atoms is too low, by up to about half where that atom is much the lighter.", "search": "The learned potential PET-MAD relaxed 112 starts, which were made by docking it at random sites. It then tried 64 changes to the lowest. Another learned potential relaxed 144 more starts. DFT relaxed 5 of the proposed structures.", "known_errors": ["Against 9 binding energies of H, O and small molecules on Ru, Rh and Ir, derived from measurements, the mean absolute error was 0.33 eV (29% of the mean size) in rev-vdW-DF2, 0.49 (43%) in r²SCAN+rVV10, 0.33 (29%) in optB88-vdW and 0.29 (25%) in RPBE. In rev-vdW-DF2, all of them were too strong. RPBE's error is mostly that of NH₃ and two alkanes, which it binds too weakly or not at all. In rev-vdW-DF2, 7 differences between them of over 0.2 eV (0.61 on average) were 25% off, and 100% had the right sign. So rev-vdW-DF2 missed our pass mark (0.2 eV and 25%, with differences under 50% off and 85% right in sign). Trends between faces are barely tested. No measured case had a halogen, a precursor or a large ligand, or was on Mo or a compound.", "A random 75 early fragments were searched again, about three times as hard and from another seed. In rev-vdW-DF2 that found a state over 0.1 eV lower (3% of a mean formation energy) in 6 of them, by at most 0.8 eV. The larger ones among them had had about 50 to 65 starts on PET-MAD, where later ones have 112."], "first_starts_that_became_something_else_on_PET-MAD": {"cyclo[C(CH)CHCH]*": 1, "cyclo[CCH(CH)CH]*": 1}, "formation_energy_eV": {"reaction": "4 CH4(g) → CHCHCCH* + 6.5 H2(g)", "rev-vdW-DF2": 4.82, "r²SCAN+rVV10": 5.38, "optB88-vdW": 4.63, "RPBE": 5.8, "range": "1.17 eV, 23% of their mean size (0.75 eV without RPBE)", "signs": "agree"}, "in_rev-vdW-DF2": {"bonded": "C to 2 Al (×2); C to 1 Al", "bonds_to_the_slab_Å": {"C1–Al(s)": [2.0, 2.4], "C3–Al(s)": [2.04, 2.18], "C6–Al(s)": [1.98]}, "own_bonds_Å": {"C1–H2": 1.11, "C1–C3": 1.4, "C3–C4": 1.47, "C4–H5": 1.1, "C4–C6": 1.35, "C6–H7": 1.1}, "bader_charge_e": -2.48, "bader_charges_e": {"C1": -0.8, "H2": 0.02, "C3": -0.99, "C4": -0.06, "H5": 0.01, "C6": -0.68, "H7": 0.01}, "work_function_eV": {"clean": 4.06, "with_it": 4.05}, "largest_move_of_a_slab_atom_Å": 0.38, "poses_and_their_eV_above_it_on_the_structures_mesh": [["C to 2 Al (×2); C to 1 Al", 0.0], ["C to 2 Al (×3)", 0.09], ["C to 2 Al (×2); C to 2 Al and 1 Cu; C to 1 Al", 0.19], ["C to 2 Al (×2); C to 1 Al", 0.23], ["C to 2 Al (×2); C to 1 Al", 0.26]], "structure_Å": "C1 0.00 0.00 1.70; H2 0.56 0.24 2.62; C3 -1.28 0.55 1.55; C4 -1.94 1.39 2.56; H5 -1.63 1.22 3.60; C6 -2.86 2.32 2.24; H7 -3.30 2.90 3.06; Al(s) -0.26 1.66 -0.02; Al(s) 0.75 -1.19 0.27; Al(s) -2.38 -0.30 0.06; Al(s) -3.31 2.78 0.36"}, "run_times": ["a search for a fragment's poses with the learned potential PET-MAD (95 atoms): 475 s on 16 vCPUs (AMD EPYC).", "relaxations with a learned potential, and not DFT (95 atoms): 26 s on one shared H100.", "rev-vdW-DF2 relaxation of a slab, 6 runs (88 to 95 atoms): 45 to 137 s each on 16 vCPUs (AMD EPYC).", "rev-vdW-DF2 single point on a slab, with a search for lower electronic states, 4 runs (88 to 95 atoms): 29 to 1,397 s each on 16 vCPUs (AMD EPYC, Intel Xeon).", "r²SCAN+rVV10 single point on a slab, with a search for lower electronic states, 2 runs (88 to 95 atoms): 112 to 302 s each on 16 vCPUs (AMD EPYC, Intel Xeon).", "optB88-vdW single point on a slab, with a search for lower electronic states, 2 runs (88 to 95 atoms): 32 to 50 s each on 16 vCPUs (AMD EPYC).", "RPBE single point on a slab, with a search for lower electronic states, 2 runs (88 to 95 atoms): 34 to 114 s each on 16 vCPUs (AMD EPYC).", "rev-vdW-DF2 force constants of an adsorbate by finite differences in the DFT code, 2 runs (95 atoms): 369 to 565 s each on 16 vCPUs (AMD EPYC)."]}